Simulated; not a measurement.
{"formula": "ZrTi2AuN", "space_group": "P4/mmm", "property": "optical response and colour of a metal", "method": {"name": "r²SCAN", "program": "dft", "known_error": "In our tests on 21 metals, its reflectance near 633 nm missed the measured one by 4 percentage points in the median, but by 19 to 28 in copper, TiN and AuAl₂, and in an earlier test by 38 in VN."}, "notes": ["The spectrum is that of independent particles, without local fields or spin–orbit coupling. The free electrons' damping isn't calculated, but taken as 0.1 eV. The transitions between bands are smeared by 0.1 eV, and their lifetimes, which would smooth peaks and dips, are left out.", "A reflectance is a flat surface's at normal incidence, and the colour is that of its mirror reflection in daylight. They and ε are means over polarisations. The film is free-standing and has that mean ε, and the sunlight is AM1.5G. The sphere is far smaller than the wavelength, and a value for a range is a mean over photon energy.", "r²SCAN puts the filled d bands of Au too high, so any transitions from them begin too low, in a true metal by some tenths of an eV. These are the figures of the magnetic order that is given, and can change much with that order. The plasma energy and colour can be far off if the moments are false.", "The lowest plasmon is taken as the first energy at which ε₁ rises through zero with an ε₂ under 2, or under 5 if that zero is sharp. The strongest peak of energy loss can lie far higher. Over 8 eV ε₁ often grazes zero, so the plasmon can be many eV wide, and another zero could have counted. Its energy hasn't been tested against measurement.", "The remaining notes are on the crystal's structure and ground state.", "r²SCAN can give a metal moments that are too large, or that the real one lacks, and can choose the wrong order."], "structure": {"cell": {"a": 4.128, "c": 4.468}, "sites": [["Zr", "1a", 0, 0, 0], ["Ti", "2e", 0, 0.5, 0.5], ["Au", "1c", 0.5, 0.5, 0], ["N", "1b", 0, 0, 0.5]], "relaxed_in": "r²SCAN", "starting_structure": "a calculated one from the Alexandria database"}, "values": {"unscreened_plasma_energy_of_free_electrons_eV": 2.8, "least_unscreened_plasma_energy_over_polarisations_eV": 2.32, "polarisation_of_plasmon_and_onset": "across c", "lowest_plasmon_eV": 13.79, "interband_onset_eV": null, "reflectance_percent": {"450 nm": 53, "550 nm": 50, "633 nm": 54, "650 nm": 54}, "permittivity_at_633_nm": {"ε1": 1.7, "ε2": 22}, "interband_ε2": {"0.5 eV": 25, "0.75 eV": 25, "1 eV": 38, "1.25 eV": 27, "1.5 eV": 26, "2 eV": 21, "3 eV": 11, "5 eV": 7.2}, "colour_CIELAB": {"L*": 77, "a*": 2, "b*": -1, "C*": 2}, "sunlight_absorbed_by_an_opaque_piece_percent": 46, "daylight_through_a_10_nm_film_percent": 24, "width_of_hyperbolic_range_eV": 0.0, "absorption_of_a_small_sphere_in_water_um2_per_um3": {"400 to 700 nm": 16, "700 to 1350 nm": 4.5}, "mean_interband_ε2_from_800_to_2500_nm": 28}, "ground_state": {"method": "r²SCAN", "program": "dft", "energy_above_hull_meV_per_atom": 26, "magnetic_order": "antiferromagnetic"}, "notes_on_the_results": {"notes": ["The free electrons' plasma energy is 2.80 eV (3.0 across c and 2.3 along c). The plasmon is given for light polarised across c, where the crystal conducts best. That polarisation's ε₁ first rises through zero at 0.53 eV, but with an ε₂ of 33 that is too damped to count as a plasmon. The lowest zero that is sharp, or has little loss, is the plasmon at 13.79 eV.", "Up to 8 eV, the mean ε₂ of the transitions between bands has local peaks of 38 at 1.0 eV and 11 at 6.1 eV. For light polarised across c, the ε₂ of the transitions between bands is already over 1 at 0.3 eV, the lowest energy that is looked at, so no onset is given. A clear window, in which it stays under 1 just above the plasmon, is looked for only where the plasmon lies under 5 eV.", "At 633 nm, by axis, ε is 2.7 + 23i across c and −0.24 + 20i along c.", "The absorption of a small sphere of it in water has no strong, clear peak between 0.5 and 5 eV, but rises to 51 μm² per μm³ by 5 eV. The sphere's plasmon needs ε₁ near −3.5 and a small ε₂.", "From 1.70 eV to 1.99 eV, ε₁ is negative for one polarisation and positive for another, and that is the widest of several such stretches. But to count as hyperbolic it has to be larger in size than ε₂ in both, and no such range is 0.05 eV wide. Within that stretch it comes nearest at 1.80 eV, where ε is 5.4 + 23i across c and −2.4 + 24i along c."]}, "run_times": {"this_property": ["r²SCAN single point with independent-particle optics (10 atoms, 576 k-points, 138 bands, k·p interpolation between the k-points, spin-polarised): 4.1 min on 4 vCPUs (AMD EPYC)."]}}